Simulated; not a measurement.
{"formula": "Mg6SiO8", "space_group": "Fm-3m", "property": "band gap", "method": {"name": "HSE06, without phonons or spin–orbit coupling, but for the values that name the coupling", "program": "dft"}, "notes": ["HSE06's band edges were sought on its k-mesh, at points where the ground state's bands lie at or near their edges, and where its own levels pointed to a narrower gap. So a place that symmetry doesn't fix is usually taken from those bands, and is only rough.", "Coordinates of k are in the reciprocal axes of the conventional cell."], "values": {"band_gap_eV": 6.84, "gap_type": "indirect, but nearly direct", "valence_top_at": "near k = (0.24, 0.24, 0.05)", "conduction_bottom_at": "Γ", "least_direct_gap_eV": 6.86, "least_direct_gap_at": "Γ", "band_gap_with_spin_orbit_eV": 6.84}, "structure": {"cell": {"a": 8.307}, "sites": [["Mg", "24d", 0, 0.25, 0.25], ["Si", "4a", 0, 0, 0], ["O", "8c", 0.25, 0.25, 0.25], ["O", "24e", 0.2188, 0, 0]], "relaxed_in": "r²SCAN", "starting_structure": "a calculated one from the Alexandria database"}, "ground_state": {"method": "r²SCAN", "program": "dft", "energy_above_hull_meV_per_atom": 45, "band_gap_eV": 5.86, "magnetic_order": "none"}, "notes_on_the_results": {"notes": ["At their nearest, the two edges' k-points lie 0.26 Å⁻¹ apart.", "Spin–orbit coupling doesn't change the gap in r²SCAN on this structure, and so is taken not to change HSE06's."], "on_the_method": {"known_error": "In our tests on 19 crystals other than halides to which it gave over 6 eV, HSE06 missed the measured gap, mostly an edge of absorption, by 0.65 eV on average, and was usually too narrow."}}, "run_times": {"this_property": ["HSE06 single point with band energies (15 atoms, 4×4×4 k-mesh, bands at 1 k-point): 19 s on 16 vCPUs (AMD EPYC).", "r²SCAN+SOC single point with band energies (15 atoms, 4×4×4 k-mesh, with a search for the band edges): 38 s on 16 vCPUs (Intel Xeon).", "Together these used 15 vCPU-minutes.", "Of these, the runs added for a study of the band edges with spin–orbit coupling used 10 vCPU-minutes."]}}